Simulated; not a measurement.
{"property": "binding of a point defect to a dislocation", "host": "InP", "host_structure": "zinc-blende", "dislocation": "30° Shockley partial", "burgers_vector": "1/6⟨112⟩, 2.41 Å long", "line": "⟨110⟩", "glide_plane": "{111}", "core": "In core", "form": "glide set, with its core atoms paired along the line", "defect": "Sn in place of In", "series": ["Substitutes for In, and its vacancy, at the 30° Shockley partial (In core) in InP, by defect", "Sn in place of In at the dislocations of InP, by dislocation"], "definition": "The defect's energy in the perfect crystal less that at its best place found at the core, each over the same cell without it, so that a positive value means attraction. The defect is defined by the atoms added and removed, and may take any shape. The main value has the Fermi level 65% of the way up each method's own gap, which is about as near to the middle as the clean cores stay neutral in HSE06, and on each side the charge that HSE06 makes stable there, among those found. The cores' own bands keep their filling.", "cell": "A periodic cell of 576 atoms, 16.7 Å long along the line, has two straight dislocations of opposite sign, joined by a ribbon of intrinsic stacking fault. Each lies 20 Å from the nearest other, and the cell was strained to cancel its mean stress, except along the line. The two cores are chemically unlike, and can carry opposite charges, which shifts each one's electrostatic potential. One dislocation takes the defect.", "method": "Plane-wave PAW DFT in our DFT code, at 0 K, with no vibrations or spin–orbit coupling. Every run has a cutoff of 330 eV (the middle of its fade, and below the program's default for many elements) and Gaussian smearing of 0.01 eV. r²SCAN relaxed the structures, at its own lattice. The values in HSE06 and a dielectric-dependent r²SCAN hybrid (10.3% exact exchange, which is 1/ε∞ in r²SCAN) are single points on those. Each supercell's energy follows our DFT code's search for lower electronic states, magnetic ones included. The reference is a perfect supercell of 576 atoms with the same length along the line. Forces are under 0.02 eV/Å, at the k-point (¼, ¼, ¼). Charged cells have Kumagai and Oba's correction, with r²SCAN's static permittivity (a mean of 12.7), and the two cells are aligned by the potential at the atoms farthest from the cores. A charge counts only where our own test finds its carriers bound to the defect, and not spread through the cell or along a core. A carrier that only a hybrid's own relaxation would trap is missed.", "search": "At the core the learned potential PET-MAD made 62 relaxations, from unlike sites and from random leaps. At each charge of the main search another learned potential relaxed 42 starts. DFT relaxed 14 structures: the lowest of those and some sites picked for their strain or bonding, and at other charges its own lowest and some with a bond opened. The perfect crystal was searched likewise, with 3 in DFT.", "known_errors": "This kind of calculation missed its small check against measurements. In Si, r²SCAN binds neutral O 44% and neutral B 90% more strongly than measured, and neutral Au 53% more weakly, though measurements average over sites. A weaker check of sites, mostly against images of nitride alloys, passed with 9 of 10: in eight cases in GaN, AlN and diamond (four from one experiment) r²SCAN puts the solute on the observed side of the core, as its size alone would, and in GaN it picks the dislocation that gathers more Al, but not the one that gathers more Mg. Binding energies in other hosts, and the charge levels, are unchecked. In 15 repeats, a cell with 1.8 times the atoms changed r²SCAN's binding by 0.025 eV (3%) on average, and by up to 0.08 eV (20%) for a charged dopant in GaAs. In 5, a longer line changed it by 0.016 eV (1%) on average. In 29 random cases, two searches from different seeds, one twice as wide and neither with exchanges of atoms, gave main values within 0.05 eV in 25. For a vacancy and an interstitial in SiC they differed by 0.6 and 0.7 eV (19 and 66%). In 6 cases the energy at some charge differed by over 0.1 eV, so the other charges and the levels are less sure. On 67 bindings in 14 semiconductors, r²SCAN in VASP differed by 0.024 eV (2%) on average, and at most by 0.18 eV (43%), for Cu in InP. That leaves out five in which VASP ended in another spin state, and those in which it gave no value. In 58 tests of r²SCAN, PBEsol and RPBE on small cells, these settings gave forces within 0.5% of those at 600 eV with the default cores.", "doubts": ["A charged defect's binding here includes the electrostatic potential of a charged line, which depends on the distance to the other core, and in a real crystal on its screening."], "charge": {"at_the_core": 1, "in_the_perfect_crystal": 1}, "binding_energy_eV": {"r²SCAN": 0.74, "HSE06": 0.75, "dielectric-dependent r²SCAN hybrid": 0.76}, "agreement": "All find attraction. They span 0.02 eV, or 3% of their mean size.", "by_charge": {"+3": {"r²SCAN at the core": "3 P + 1 In at 2.52–2.90 Å, 0.0 μB, but not stable while the clean core is neutral, so the core itself may hold these carriers", "r²SCAN in the perfect crystal": "not calculated"}, "+2": {"r²SCAN at the core": "3 P + 1 In at 2.52–2.90 Å, 1.0 μB, but not stable while the clean core is neutral, so the core itself may hold these carriers", "r²SCAN in the perfect crystal": "not calculated"}, "+1": {"r²SCAN at the core": "3 P + 1 In at 2.53–2.90 Å, 0.0 μB", "r²SCAN in the perfect crystal": "4 P at 2.54 Å, 0.0 μB", "binding_eV": {"r²SCAN": 0.74, "HSE06": 0.75}}, "0": {"r²SCAN at the core": "leaves electrons in a band", "r²SCAN in the perfect crystal": "leaves electrons in a band"}, "−1": {"r²SCAN at the core": "leaves electrons in a band", "r²SCAN in the perfect crystal": "leaves electrons in a band"}}, "charge_levels": {"about": "Transitions between the charges that count, in eV above the perfect crystal's valence edge, so with no shallow, hydrogen-like ones. HSE06 has only the charges that r²SCAN makes stable in or near its gap, at the core or in the crystal. The core's are given only within the window in which the clean core stays neutral, as judged by the clean array's bands and by opening a bond to trap two carriers.", "r²SCAN": {"crystal's_gap": 1.03, "in_the_perfect_crystal": "none found", "window": [0.56, 1.01], "at_the_core": "none found", "binding_eV_with_the_Fermi_level_at_the_window's_ends": [0.74, 0.74]}, "HSE06": {"crystal's_gap": 1.36, "in_the_perfect_crystal": "none found", "window": [0.83, 1.33], "at_the_core": "none found", "binding_eV_with_the_Fermi_level_at_the_window's_ends": [0.75, 0.75]}}, "by_place": {"about": "r²SCAN's binding at each unlike place that it relaxed, with the charge +1 there and in the perfect crystal.", "columns": ["x from the core's middle (Å)", "y", "the clean site's volume (% over the crystal's)", "nearest atoms", "binding (eV)"], "rows": [[0.1, 0.8, 4.2, "3 P + 1 In at 2.53–2.90 Å", 0.74], [0.1, 0.8, 5.0, "3 P + 1 In at 2.52–2.89 Å", 0.73], [-1.1, 4.1, -4.1, "4 P at 2.51–2.54 Å", 0.32], [-10.2, -9.7, 0.1, "4 P at 2.54–2.55 Å", 0.01, "between the dislocations"], [0.1, 0.8, 4.2, "3 P + 1 In at 2.53–2.90 Å", -0.49]]}, "structures_in_r²SCAN": {"about": "Of the main states. Atoms are given in Å from the guest, with z along the line, and at the core y normal to {111}. The crystal's nearest neighbours are 2.56 Å apart. A Löwdin charge depends on its basis, and suits only a comparison of the two places.", "clean_core": {"period_ang": 8.35, "in_8.35_ang_of_line": {"rings_of_3_4_5_or_7_atoms": {"5": 3}, "atoms_without_their_four_usual_neighbours": {"In bonded to 1 In and 3 P": 2}}, "shortest_and_longest_bonds_ang": {"In–P": [2.51, 2.65], "In–In": [2.8, 2.8]}, "least_and_greatest_bond_angle_deg": [89, 128]}, "at_the_core": {"ang_from_the_core's_middle": 0.8, "side": "the extra half-plane's (compressed)", "clean_site's_Voronoi_volume_percent_over_the_crystal's": 4.2, "clean_site's_neighbours": {"In": 1, "P": 3}, "electron's_potential_energy_at_the_clean_site_over_the_far_atoms'_eV": 0.58, "nearest_atoms": "3 P + 1 In at 2.53–2.90 Å", "ang_off_its_site": 0.08, "host_atoms_that_moved_over_0.3_bonds": 0, "Lowdin_charge_e": 0.39, "moment_added_to_the_cell_muB": 0.0, "charge_correction_eV": 0.06, "atoms": ["Sn 0.00 0.00 0.00", "P 2.22 -1.12 0.44", "P 0.01 2.41 0.80", "P -2.08 -1.05 1.10", "In -0.08 0.00 -2.90", "In -3.47 -0.27 -0.96", "In -1.21 3.33 -1.25", "In 3.42 -0.29 -1.69", "P -2.31 -1.14 -3.07", "In 2.42 3.22 0.62", "In 1.88 -3.66 -0.04", "P -0.03 2.48 -3.36", "In 3.34 -0.20 2.58", "In -1.86 -3.60 1.52", "P -3.54 2.30 -1.09", "P 2.07 -1.09 -3.75", "P 3.54 2.29 -1.49", "P -0.58 -4.42 -0.52", "In -1.21 3.21 2.92"]}, "in_the_perfect_crystal": {"nearest_atoms": "4 P at 2.54 Å", "ang_off_its_site": 0.0, "host_atoms_that_moved_over_0.3_bonds": 0, "Lowdin_charge_e": 0.59, "moment_added_to_the_cell_muB": 0.0, "charge_correction_eV": 0.06, "atoms": ["Sn 0.00 0.00 0.00", "P -2.39 -0.85 0.00", "P 0.00 2.54 0.00", "P 1.20 -0.85 2.07", "P 1.20 -0.85 -2.07", "In -3.62 0.02 -2.12", "In 1.20 -3.44 -2.08", "In 3.64 0.02 -2.08", "In 3.64 0.02 2.08", "In 1.20 -3.44 2.08", "In -3.62 0.02 2.12", "In -1.22 3.41 2.12", "In -1.22 3.41 -2.12", "In -2.40 -3.44 0.00", "In 2.45 3.41 0.00", "In -0.02 0.02 4.20", "In -0.02 0.02 -4.20"]}}, "run_times": ["r²SCAN relaxation of the host alone in the dipole's cell, with a search for lower electronic states, in our DFT code (576 atoms): 53 s on one H100.", "a search of a defect's sites and shapes, with the learned potential PET-MAD, 2 runs (576 atoms): 217 to 238 s each on 16 vCPUs (AMD EPYC).", "r²SCAN relaxation of the defect in the dipole's cell, with a search for lower electronic states, in our DFT code, 14 runs (576 atoms): 52 to 162 s each on one H100.", "relaxations with a learned potential, and not DFT, 8 runs (576 atoms): 5 to 8 s each on one shared H100.", "r²SCAN relaxation of the host after the guest has left, in the dipole's cell, with a search for lower electronic states, in our DFT code (576 atoms): 77 s on one H100.", "HSE06 single point of the defect in the dipole's cell, with a search for lower electronic states, in our DFT code, 2 runs (576 atoms): 124 to 125 s each on one H100.", "HSE06 single point of the host alone in the dipole's cell, with a search for lower electronic states, in our DFT code (576 atoms): 116 s on one H100.", "r²SCAN relaxation of carriers that the clean core traps, in the dipole's cell, with a search for lower electronic states, in our DFT code, 2 runs (576 atoms): 49 to 128 s each on one H200.", "HSE06 single point of carriers that the clean core traps, in the dipole's cell, with a search for lower electronic states, in our DFT code (576 atoms): 108 s on one H200.", "dielectric-dependent r²SCAN hybrid single point of the defect in the dipole's cell, with a search for lower electronic states, in our DFT code (576 atoms): 161 s on one H100.", "dielectric-dependent r²SCAN hybrid single point of the host alone in the dipole's cell, with a search for lower electronic states, in our DFT code (576 atoms): 146 s on one H200.", "r²SCAN relaxation of the host alone in the perfect supercell, with a search for lower electronic states, in our DFT code (576 atoms): 46 s on one H100.", "r²SCAN relaxation of the defect in the perfect supercell, with a search for lower electronic states, in our DFT code, 3 runs (576 atoms): 51 to 76 s each on one H100.", "HSE06 single point of the defect in the perfect supercell, with a search for lower electronic states, in our DFT code (576 atoms): 124 s on one H100.", "HSE06 single point of the host alone in the perfect supercell, with a search for lower electronic states, in our DFT code (576 atoms): 111 s on one H200.", "dielectric-dependent r²SCAN hybrid single point of the defect in the perfect supercell, with a search for lower electronic states, in our DFT code (576 atoms): 165 s on one H100.", "dielectric-dependent r²SCAN hybrid single point of the host alone in the perfect supercell, with a search for lower electronic states, in our DFT code (576 atoms): 148 s on one H200."]}